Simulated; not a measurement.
{"series": "Loss of Et from InEt2Z as a radical, in the gas", "what_changes": "the ligand Z, which stays", "about": "These values are gathered from the members' own records, and the series may have further members that aren't given here. A pair of members is compared in the methods that have both. The methods disagree on it if two put it in opposite orders, each by more than any stated margin, and it's otherwise too close to tell if one is within that margin. Signs are counted likewise. A percentage is null where the mean size is within the margin. Agreement between methods doesn't show that they're right.", "quantities": [{"quantity": "the reaction's enthalpy at 298 K, in kJ/mol", "methods_and_checks": ["Single points, in Gaussian bases, on PBE0-D3(BJ) structures, with shared vibrational and spin–orbit terms. CCSD(T) is in a triple-zeta basis, with MP2's correction to quadruple zeta. A member may never have been made. The check that follows covers only the members that are marked as within it. On 36 measured main-group bond enthalpies (nearly all to H, halogens or alkyls, and none of them to Ga or In), ωB97M-V is off by a mean of 10 kJ/mol (3.1%), and passes the marks that were set beforehand."], "members": [{"member": "InHEt2 (Z = H)", "ωB97M-V": 244.9, "PBE0-D3(BJ)": 230.3, "r²SCAN-D4": 213.1, "ωB97M(2)": 247.7, "CCSD(T)": 244.8}, {"member": "InEt3 (Z = Et)", "ωB97M-V": 242.4, "PBE0-D3(BJ)": 226.5, "r²SCAN-D4": 208.2, "ωB97M(2)": 244.6, "CCSD(T)": 241.6}, {"member": "InEt2(hmds) (Z = hmds, bis(trimethylsilyl)amido)", "ωB97M-V": 245.5, "PBE0-D3(BJ)": 230.2, "r²SCAN-D4": 208.4, "ωB97M(2)": 245.9}], "agreement": {"margin": 4.0, "all methods": {"on_each_member's_sign": {"agree": 3, "disagree": 0}, "on_each_pair's_order": {"agree": 0, "disagree": 0, "too_close_to_tell": 3}}, "PBE0-D3(BJ) against ωB97M-V": {"on_each_member's_sign": {"agree": 3, "disagree": 0}, "on_each_pair's_order": {"agree": 0, "disagree": 0, "too_close_to_tell": 3}, "mean_difference": -15.3, "mean_absolute_difference_as_percent_of_the_mean_size": 6.3, "mean_absolute_difference_in_changes_between_members_as_percent_of_their_mean_size": null}, "r²SCAN-D4 against ωB97M-V": {"on_each_member's_sign": {"agree": 3, "disagree": 0}, "on_each_pair's_order": {"agree": 0, "disagree": 0, "too_close_to_tell": 3}, "mean_difference": -34.4, "mean_absolute_difference_as_percent_of_the_mean_size": 14.1, "mean_absolute_difference_in_changes_between_members_as_percent_of_their_mean_size": null}, "ωB97M(2) against ωB97M-V": {"on_each_member's_sign": {"agree": 3, "disagree": 0}, "on_each_pair's_order": {"agree": 0, "disagree": 0, "too_close_to_tell": 3}, "mean_difference": 1.8, "mean_absolute_difference_as_percent_of_the_mean_size": 0.7, "mean_absolute_difference_in_changes_between_members_as_percent_of_their_mean_size": null}, "CCSD(T) against ωB97M-V": {"on_each_member's_sign": {"agree": 2, "disagree": 0}, "on_each_pair's_order": {"agree": 0, "disagree": 0, "too_close_to_tell": 1}, "mean_difference": -0.45, "mean_absolute_difference_as_percent_of_the_mean_size": 0.2, "mean_absolute_difference_in_changes_between_members_as_percent_of_their_mean_size": null}}}, {"quantity": "the length of the bond that breaks, in Å", "methods_and_checks": ["Relaxed in PBE0-D3(BJ), in the DFT code. On 33 measured gas-phase bond lengths, PBE0-D3(BJ) is off by a mean of 0.009 Å (0.5%), and passes the marks that were set beforehand."], "members": [{"member": "InHEt2 (Z = H)", "PBE0-D3(BJ)": 2.173}, {"member": "InEt3 (Z = Et)", "PBE0-D3(BJ)": 2.179}, {"member": "InEt2(hmds) (Z = hmds, bis(trimethylsilyl)amido)", "PBE0-D3(BJ)": 2.164}]}]}